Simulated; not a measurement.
{"formula": "LiBaNpF8", "space_group": "P1", "property": "Bader charges", "method": {"name": "r²SCAN+U (U = 1 eV on Np), with Bader's analysis of the density", "program": "our DFT code", "known_error": "In our tests on over 100 crystals, our DFT code's and VASP's mean charges of an element differed by 0.01 e in the median, and by about 0.3 e at most, in perchlorates, where our DFT code's match a calculation with all the electrons."}, "notes": ["Sites are numbered by element in the order of the structure's list, and are given only where an element's atoms differ by 0.05 e or more.", "A Bader charge is not an oxidation state: in a salt it's usually smaller, and in an alloy it also counts how the atoms share the space.", "Our own script averages the atoms' charges, and gives any maximum of the density on a bond between two like atoms of a non-metal or metalloid to those atoms.", "The values leave out spin–orbit coupling.", "The remaining notes are on the crystal's structure and ground state.", "The ground state's moments on neptunium are the spins alone, without the orbital moments that spin–orbit coupling brings. The real moments on neptunium, and their order, may be quite different, or they may vanish.", "An order of f orbitals can distort a crystal far more here than it really does.", "With spin–orbit coupling a gap in r²SCAN+U is usually too narrow, so it needn't be nearer the real one than the gap without.", "r²SCAN+U can choose the wrong magnetic order, or give one to a crystal that really has none."], "caution": "The crystal's structure or ground state is in some doubt; see the notes after the results.", "values": {"mean_charges_e": {"Li": 0.92, "Ba": 1.78, "Np": 3.1, "F": -0.72}, "charges_of_unlike_sites_e": {"F1": -0.76, "F2": -0.74, "F3": -0.73, "F4": -0.74, "F5": -0.73, "F6": -0.65, "F7": -0.74, "F8": -0.71}, "mean_basin_volumes_Å3": {"Li": 2.9, "Ba": 24.8, "Np": 13.7, "F": 15.2}}, "structure": {"cell": {"a": 5.268, "b": 5.589, "c": 6.524, "alpha": 107.86, "beta": 100.02, "gamma": 102.72}, "sites": [["Li", "1a", 0, 0, 0], ["Ba", "1a", 0.7362, 0.2845, 0.4677], ["Np", "1a", 0.3353, 0.5669, 0.0389], ["F", "1a", 0.0013, 0.204, 0.8177], ["F", "1a", 0.0549, 0.6889, 0.8245], ["F", "1a", 0.1074, 0.3825, 0.2285], ["F", "1a", 0.2453, 0.925, 0.2289], ["F", "1a", 0.4165, 0.4456, 0.7104], ["F", "1a", 0.5323, 0.2863, 0.0448], ["F", "1a", 0.611, 0.7124, 0.3782], ["F", "1a", 0.6785, 0.87, 0.0601]], "relaxed_in": "r²SCAN+U (U = 1 eV on Np)", "starting_structure": "a calculated one, made by putting other elements into a structure from the Materials Project or the Crystallography Open Database and relaxing it with the learned potential PET-OMat"}, "ground_state": {"method": "r²SCAN+U", "program": "our DFT code", "energy_above_hull_meV_per_atom": 9, "magnetic_order": "ferromagnetic", "kind_of_order_is_decided_in_this_method": false}, "notes_on_the_results": {"notes": ["The basins leave out 5% of the cell, where the density is under 0.001 electrons per bohr³.", "The remaining notes are on the crystal's structure and ground state.", "The crystal's relaxation moved far from the starting structure.", "The crystal's relaxation began in space group I-4 with 11 atoms in the primitive cell, and didn't keep that symmetry.", "The magnetic order is undecided, since the lowest states are too close to rank with confidence."]}, "run_times": {"this_property": ["Our DFT code, r²SCAN+U single point with Bader charges (11 atoms, 294 k-points, spin-polarised): 58 s on 16 vCPUs (Intel Xeon)."]}}